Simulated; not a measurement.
{"formula": "MoFe4Ru", "space_group": "F-43m", "property": "magnetic moments under pressure", "method": {"name": "r²SCAN, from cells of slightly less and more volume with the shape and atoms relaxed, at 0 K", "program": "dft", "known_error": "In our tests of r²SCAN on three strongly magnetic metals, the net moment's fall with pressure was within 12% of the measured one in two of them, but three times too small in YFe₂, and in 29 crystals whose d ln m/d ln V was 1 or more, another meta-GGA found no magnetic order in half, and typically differed by a factor of two in the rest."}, "notes": ["The remaining notes are on the crystal's structure and ground state.", "r²SCAN puts the magnetic metals Cr, Fe and Co too low in energy beside many of their compounds, so one that has been made can seem unstable, most of all where that element is among its competing phases.", "r²SCAN can give a metal moments that are too large, or that the real one lacks, and can choose the wrong order."], "caution": "The crystal's structure or ground state is in some doubt; see the notes after the results.", "values": {"log_moment_slope_with_log_volume": 1.37, "hydrostatic_bulk_modulus_GPa": 187}, "structure": {"cell": {"a": 6.713}, "sites": [["Mo", "4a", 0, 0, 0], ["Fe", "16e", 0.625, 0.625, 0.625], ["Ru", "4c", 0.25, 0.25, 0.25]], "relaxed_in": "r²SCAN", "starting_structure": "a calculated one from the Alexandria database"}, "ground_state": {"method": "r²SCAN", "program": "dft", "energy_above_hull_meV_per_atom": 150, "magnetic_order": "ferrimagnetic"}, "notes_on_the_results": {"notes": ["With 2% less and more volume (steps of 0.02 in ln V), and the shape and atoms relaxed, in the same magnetic order, the pressure changes by +3.97 and −3.50 GPa, which is a bulk modulus of 187 GPa.", "The integral of the spin density's size, which is 2.14 μB per atom, changes by −2.69% when squeezed and by +2.81% when stretched, so d ln m/d ln V is 1.37. The net moment changes by −0.246 and +0.287 μB per formula unit.", "The remaining notes are on the crystal's structure and ground state.", "The ground state leaves out spin–orbit coupling, which is strong on Ru, and can change or remove the moments, and with them the order and any gap."]}, "run_times": {"this_property": ["r²SCAN relaxation in a fixed cell, 3 runs (6 atoms, 11×11×11 k-mesh, spin-polarised): from 8 s (1 step) to 12 s (3 steps) on 16 vCPUs (AMD EPYC), summing to 30 s."]}}